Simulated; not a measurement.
{"formula": "Cs2MnSiO4", "space_group": "Cmc2_1", "property": "effective masses", "method": {"name": "r²SCAN+U without spin–orbit coupling or phonons, as the bare bands' conductivity masses, averaged over each edge's carriers at 300 K", "program": "The DFT code and BoltzTraP2 26.3.1", "known_error": "We have no test on magnets, whose masses depend strongly on the functional and the U."}, "notes": ["A carrier's mass is the harmonic mean over directions.", "The distance to the next band is the least at one k-point, among the states within 0.1 eV of the edge.", "The moments are held in their order, which a real crystal may have lost at 300 K. Another order, even of nearly the same energy, can halve or double a heavy mass.", "Values are capped at 50 mₑ. A heavier mass is only rough, and the interpolation's noise can make it far too light.", "These masses can depend strongly on the U, and with the same U two codes differed by a quarter in one of our tests. Real carriers in such a crystal may hop as small polarons, which are left out.", "Coordinates of k are in the reciprocal axes of the conventional cell.", "The remaining notes are on the crystal's structure and ground state.", "In our tests on oxides of divalent Mn or Ni, the gap in r²SCAN with a U was mostly too narrow, by up to 1.8 eV.", "r²SCAN+U can choose the wrong magnetic order, or give one to a crystal that really has none."], "structure": {"cell": {"a": 5.955, "b": 12.579, "c": 8.212}, "sites": [["Cs", "4a", 0, 0.0776, 0], ["Cs", "4a", 0, 0.4099, 0.1446], ["Mn", "4a", 0, 0.2057, 0.4197], ["Si", "4a", 0, 0.3064, 0.7076], ["O", "4a", 0, 0.1771, 0.6716], ["O", "4a", 0, 0.3577, 0.522], ["O", "8b", 0.2229, 0.3455, 0.8067]], "relaxed_in": "r²SCAN+U (U = 1.7 eV on Mn)", "starting_structure": "a calculated one from the Open Quantum Materials Database"}, "values": {"electron_mass_mₑ": 0.44, "electron_masses_by_direction_mₑ": {"along b": 0.37, "along c": 0.48, "along a": 0.48}, "electron_density_of_states_mass_mₑ": 0.43, "effective_density_of_conduction_states_at_300_K_per_cm3": 7.2e+18, "conduction_bottom_at": "Γ", "distance_to_the_next_conduction_band_of_its_spin_eV": 1.34, "hole_mass_mₑ": 2.8, "hole_masses_by_direction_mₑ": {"along a": 0.94, "along c": "over 50", "along b": "over 50"}, "hole_density_of_states_mass_mₑ": 7.9, "effective_density_of_valence_states_at_300_K_per_cm3": 5.6e+20, "valence_top_at": "zone-boundary point k = (0, 1, 0.5)", "distance_to_the_next_valence_band_of_its_spin_eV": 0.11}, "ground_state": {"method": "r²SCAN+U", "program": "dft", "energy_above_hull_meV_per_atom": 0, "magnetic_order": "antiferromagnetic"}, "notes_on_the_results": {"notes": ["Holes, whose edge lies at the zone-boundary point k = (0, 1, 0.5): 0.94 mₑ along a, 130 along c and 550 along b, with a harmonic mean of 2.80. Their density-of-states mass, with all bands and valleys, is 7.90 mₑ. At the edge's own wavevector, the next band of its spin lies 0.23 eV lower. Among the states within 0.1 eV of the edge, that vertical distance falls to about 0.11 eV."]}, "run_times": {"this_property": ["r²SCAN+U single point with band energies, 6 runs (16 atoms, 160 k-points, spin-polarised): from 19 s (bands at 60 k-points) to 3.2 min (bands at 320 k-points) on 16 vCPUs, summing to 6.7 min.", "BoltzTraP2, band interpolation and Boltzmann transport (16 atoms, 8 bands, 609 irreducible k-points): 24 s on 4 vCPUs (Intel Xeon).", "Together these used 1.8 vCPU-hours."]}}